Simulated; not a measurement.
{"formula": "BiInSe3", "space_group": "R3m", "property": "Pockels effect", "method": {"name": "r²SCAN perturbation theory for χ⁽²⁾, the Raman tensors and the Born charges, and r²SCAN+rVV10 finite displacements for the vibrations at Γ, in a clamped cell at 0 K and at low optical frequency", "program": "The DFT code, with our own scripts for combining those by Veithen, Gonze and Ghosez's formula", "known_error": "In our tests on three crystals whose gaps in r²SCAN are under 1.5 eV, CdSe's r was 0.9 times the measured one, GaAs's 1.4 times, and CuCl's had the wrong sign."}, "notes": ["r is in Voigt's notation, with x along a and z along c. Symmetry gives the entries that aren't listed, and all change sign in the inverted crystal.", "Each largest value is over all polarisations of the light and directions of the field. The field's sense, which isn't given, is the one that makes r positive, and its parts' signs follow that.", "A field E changes the refractive index n by −n³rE/2.", "If spin–orbit coupling, which this response leaves out, makes the real gap narrower than r²SCAN's is without it, the electrons' response is probably larger, and if it closes or inverts the gap these values don't hold.", "Where a cation has a lone pair, as Pb, Bi and Sn can, r²SCAN can greatly overstate the polar distortion, as it did in PbTiO₃ and Sn₂P₂S₆.", "The tests that give the known error had no compound of Bi.", "The remaining notes are on the crystal's structure and ground state.", "The ground state's two gaps alone don't show whether spin–orbit coupling has inverted the bands.", "Without spin–orbit coupling, the gap in r²SCAN+rVV10 of a compound of Pb, Bi or Po can be far wider than the real one, as it is in PbTe and Bi₂Te₃.", "With spin–orbit coupling a gap in r²SCAN+rVV10 is usually too narrow, unless the bands are inverted, so it needn't be nearer the real one than the gap without."], "structure": {"cell": {"a": 4.046, "c": 28.743}, "sites": [["Bi", "3a", 0, 0, 0], ["In", "3a", 0, 0, 0.2021], ["Se", "3a", 0, 0, 0.3886], ["Se", "3a", 0, 0, 0.5968], ["Se", "3a", 0, 0, 0.8232]], "relaxed_in": "r²SCAN+rVV10", "starting_structure": "a calculated one from the Materials Project"}, "values": {"largest_r_pm_per_V": 6.11, "largest_n3r_pm_per_V": 186, "largest_n3r_over_the_permittivity_along_the_field_pm_per_V": 14.6, "of_the_largest_r": {"light_polarised": "along c", "field": "along c", "electrons_part_pm_per_V": 2.54, "ions_part_pm_per_V": 3.56, "clamped_permittivity_along_the_field": 12.8, "vibrations_that_give_most": [{"frequency_cm-1": 80, "part_pm_per_V": 2.13, "kinetic_energy": "44% on Se, 31% on Bi and 26% on In"}, {"frequency_cm-1": 195, "part_pm_per_V": 1.06, "kinetic_energy": "61% on Se, 21% on In and 19% on Bi"}, {"frequency_cm-1": 155, "part_pm_per_V": 0.46, "kinetic_energy": "87% on Se and 12% on In"}]}, "r_pm_per_V": {"r33": -6.11, "r22": 2.58, "r51": 2.09, "r13": 0.06}, "electrons_parts_pm_per_V": {"r33": -2.54, "r22": -0.83, "r51": -0.7, "r13": -0.52}, "ions_parts_pm_per_V": {"r33": -3.56, "r22": 3.41, "r51": 2.78, "r13": 0.57}, "refractive_indices_for_light_polarised": {"across c": 3.626, "along c": 3.124}}, "ground_state": {"method": "r²SCAN+rVV10", "program": "dft", "energy_above_hull_meV_per_atom": 4, "magnetic_order": "none"}, "notes_on_the_results": {"notes": ["The electrons' response keeps r²SCAN's own gap, which is about 1.1 eV on its k-mesh, though a mesh can miss the band edges. The cell is clamped, as above its acoustic resonances, so the part that a piezoelectric strain adds is left out.", "The product n³r is largest for about the same light and field as r.", "The ratio of n³r to the clamped permittivity along the field is largest for about the same light and field as r."]}, "run_times": {"this_property": ["r²SCAN DFPT Raman tensors and χ⁽²⁾ with their ground state (5 atoms, 6×6×6 k-mesh, 12×12×12 k-mesh for the density and further k-points of its own for the field's response): 2.9 min on 16 vCPUs (AMD EPYC).", "r²SCAN+rVV10 finite-difference Γ-point phonons with their ground state (5 atoms, 200 k-points): 32 s on 16 vCPUs (AMD EPYC).", "r²SCAN DFPT permittivity and Born charges with their ground state (5 atoms, 200 k-points, 200-point k-mesh for the density and further k-points of its own for the field's response): 19 s on 16 vCPUs (AMD EPYC).", "Together these used 59 vCPU-minutes."]}}